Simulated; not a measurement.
{"series": "Exchange of Et in Ru(EtCp)Et(CO)2 with a co-reactant, in the gas", "what_changes": "the co-reactant", "about": "These values are gathered from the members' own records, and the series may have further members that aren't given here. A pair of members is compared in the methods that have both. The methods disagree on it if two put it in opposite orders, each by more than any stated margin, and it's otherwise too close to tell if one is within that margin. Signs are counted likewise. A percentage is null where the mean size is within the margin. Agreement between methods doesn't show that they're right.", "quantities": [{"quantity": "the reaction's enthalpy at 298 K, in kJ/mol", "methods_and_checks": ["Single points, in Gaussian bases, on PBE0-D3(BJ) structures, with shared vibrational and spin–orbit terms. CCSD(T) is in a triple-zeta basis, with MP2's correction to quadruple zeta. A member may never have been made. The check that follows covers only the members that are marked as within it. On 30 measured exchange enthalpies (nearly all the mean, per ligand, of replacing all of a centre's halides, methyls or hydrides with HF or water), ωB97M-V is off by a mean of 5 kJ/mol (11%), and passes the marks that were set beforehand."], "members": [{"member": "H2, which leaves H on the centre and gives H–Et", "ωB97M-V": -84.9, "PBE0-D3(BJ)": -85.3, "r²SCAN-D4": -78.4, "ωB97M(2)": -76.5, "CCSD(T)": -75.6}, {"member": "SiH4, which leaves H on the centre and gives SiH3–Et", "ωB97M-V": -66.4, "PBE0-D3(BJ)": -66.3, "r²SCAN-D4": -61.1, "ωB97M(2)": -56.5, "CCSD(T)": -56.3}, {"member": "NH3, which leaves NH2 on the centre and gives H–Et", "ωB97M-V": 17.3, "PBE0-D3(BJ)": 15.4, "r²SCAN-D4": 8.0, "ωB97M(2)": 16.8, "CCSD(T)": 18.9}], "agreement": {"margin": 4.0, "all methods": {"on_each_member's_sign": {"agree": 3, "disagree": 0}, "on_each_pair's_order": {"agree": 3, "disagree": 0}}, "PBE0-D3(BJ) against ωB97M-V": {"on_each_member's_sign": {"agree": 3, "disagree": 0}, "on_each_pair's_order": {"agree": 3, "disagree": 0}, "mean_difference": -0.733, "mean_absolute_difference_as_percent_of_the_mean_size": 1.4, "mean_absolute_difference_in_changes_between_members_as_percent_of_their_mean_size": 2.0}, "r²SCAN-D4 against ωB97M-V": {"on_each_member's_sign": {"agree": 3, "disagree": 0}, "on_each_pair's_order": {"agree": 3, "disagree": 0}, "mean_difference": 0.833, "mean_absolute_difference_as_percent_of_the_mean_size": 12.5, "mean_absolute_difference_in_changes_between_members_as_percent_of_their_mean_size": 15.5}, "ωB97M(2) against ωB97M-V": {"on_each_member's_sign": {"agree": 3, "disagree": 0}, "on_each_pair's_order": {"agree": 3, "disagree": 0}, "mean_difference": 5.93, "mean_absolute_difference_as_percent_of_the_mean_size": 11.2, "mean_absolute_difference_in_changes_between_members_as_percent_of_their_mean_size": 10.2}, "CCSD(T) against ωB97M-V": {"on_each_member's_sign": {"agree": 3, "disagree": 0}, "on_each_pair's_order": {"agree": 3, "disagree": 0}, "mean_difference": 7.0, "mean_absolute_difference_as_percent_of_the_mean_size": 12.5, "mean_absolute_difference_in_changes_between_members_as_percent_of_their_mean_size": 8.3}}}, {"quantity": "the saddle point's enthalpy over the separate reactants at 298 K, in kJ/mol", "methods_and_checks": ["Single points, in Gaussian bases, on PBE0-D3(BJ) structures, with shared vibrational and spin–orbit terms. CCSD(T) is in a triple-zeta basis, with MP2's correction to quadruple zeta. A member may never have been made. The check that follows covers only the members that are marked as within it. A check on 9 measured activation energies (of β-hydride elimination from alkyls of B, Al and Ga, and of the decay of SiH4, Si2H6 and GeH4) missed its marks, as only 5 gave a saddle in PBE0. With ωB97M-V added for such saddles, 9 of the same cases give one, and ωB97M-V is off by a mean of 10 kJ/mol (6.3%), and most on Si2H6, whose saddle lies under its products. Its changes between like molecules are 83% off, and too few are clear for a verdict. Any complex of the two reactants isn't calculated here. Where a Lewis acid meets a base such as NH3 or H2O, the barrier from their complex can be higher by 100 kJ/mol or more."], "members": [{"member": "H2, which leaves H on the centre and gives H–Et", "note": "Oxidative addition followed by reductive elimination, a common path on a centre with d electrons to spare, wasn't searched.", "ωB97M-V": 200.3, "PBE0-D3(BJ)": 179.4, "r²SCAN-D4": 175.0, "ωB97M(2)": 206.5, "CCSD(T)": 204.1}, {"member": "SiH4, which leaves H on the centre and gives SiH3–Et", "note": "Oxidative addition followed by reductive elimination, a common path on a centre with d electrons to spare, wasn't searched.", "ωB97M-V": 298.1, "PBE0-D3(BJ)": 286.4, "r²SCAN-D4": 287.2, "ωB97M(2)": 310.3, "CCSD(T)": 311.1}, {"member": "NH3, which leaves NH2 on the centre and gives H–Et", "ωB97M-V": 249.3, "PBE0-D3(BJ)": 222.7, "r²SCAN-D4": 204.8, "ωB97M(2)": 250.4, "CCSD(T)": 247.1}], "agreement": {"margin": 4.0, "all methods": {"on_each_member's_sign": {"agree": 3, "disagree": 0}, "on_each_pair's_order": {"agree": 3, "disagree": 0}}, "PBE0-D3(BJ) against ωB97M-V": {"on_each_member's_sign": {"agree": 3, "disagree": 0}, "on_each_pair's_order": {"agree": 3, "disagree": 0}, "mean_difference": -19.7, "mean_absolute_difference_as_percent_of_the_mean_size": 7.9, "mean_absolute_difference_in_changes_between_members_as_percent_of_their_mean_size": 15.2}, "r²SCAN-D4 against ωB97M-V": {"on_each_member's_sign": {"agree": 3, "disagree": 0}, "on_each_pair's_order": {"agree": 3, "disagree": 0}, "mean_difference": -26.9, "mean_absolute_difference_as_percent_of_the_mean_size": 10.8, "mean_absolute_difference_in_changes_between_members_as_percent_of_their_mean_size": 34.4}, "ωB97M(2) against ωB97M-V": {"on_each_member's_sign": {"agree": 3, "disagree": 0}, "on_each_pair's_order": {"agree": 3, "disagree": 0}, "mean_difference": 6.5, "mean_absolute_difference_as_percent_of_the_mean_size": 2.6, "mean_absolute_difference_in_changes_between_members_as_percent_of_their_mean_size": 11.3}, "CCSD(T) against ωB97M-V": {"on_each_member's_sign": {"agree": 3, "disagree": 0}, "on_each_pair's_order": {"agree": 3, "disagree": 0}, "mean_difference": 4.87, "mean_absolute_difference_as_percent_of_the_mean_size": 2.5, "mean_absolute_difference_in_changes_between_members_as_percent_of_their_mean_size": 15.5}}}]}